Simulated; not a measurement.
{"material": "amorphous Si₂₇Sb₈As₇Se₅₈", "nominal_atomic_percent": {"As": 7.0, "Sb": 8.0, "Se": 58.0, "Si": 27.0}, "how_its_cells_were_made": "A learned potential (a NEP) cooled 6 melts of about 100 atoms (starting temperature 1200 K) at 0.7 K/ps, under 0.3 GPa, and another, PET-MAD, annealed them. VASP, in r²SCAN+rVV10 without spin, then relaxed each glass's atoms and volume at 0 K. The melts were cooled under a load, which was chosen to bring six trial glasses near their measured densities. So fast a quench leaves more disorder than a real glass has, and the composition may really crystallise or unmix.", "cell": "Number 1 of 6. One cell's values scatter about the glass's.", "atoms_in_the_cell": {"As": 7, "Sb": 7, "Se": 56, "Si": 26}, "structure": {"method": "A learned potential's quench, last relaxed in r²SCAN+rVV10 by our DFT code.", "cubic_cell_side_angstrom": 14.534, "positions_angstrom": {"As": [[13.08, 4.19, 13.01], [11.17, 0.48, 2.46], [11.13, 0.95, 0.03], [8.0, 0.58, 4.5], [8.8, 1.66, 14.17], [4.33, 6.31, 1.47], [6.67, 7.92, 13.51]], "Sb": [[2.8, 0.86, 0.04], [3.28, 13.56, 3.63], [13.24, 8.13, 10.85], [13.65, 1.55, 12.86], [5.28, 9.38, 6.14], [4.67, 11.83, 14.28], [9.09, 3.69, 1.38]], "Se": [[9.34, 0.57, 8.21], [12.72, 14.06, 9.53], [3.7, 1.28, 2.43], [4.41, 12.67, 8.86], [0.94, 0.11, 7.14], [11.04, 7.54, 12.06], [6.99, 9.01, 2.64], [8.85, 4.17, 6.61], [1.41, 10.68, 9.55], [0.27, 1.23, 0.58], [4.49, 14.5, 5.75], [7.59, 14.51, 0.85], [14.51, 9.36, 12.76], [8.41, 7.61, 7.06], [2.35, 12.86, 0.25], [10.91, 3.76, 12.02], [11.28, 13.26, 5.99], [10.55, 2.63, 3.27], [1.8, 0.22, 10.72], [14.06, 7.28, 0.78], [13.09, 12.66, 13.21], [5.9, 5.83, 4.87], [12.41, 10.12, 9.4], [12.43, 4.05, 0.81], [8.0, 10.97, 13.89], [14.15, 11.18, 6.22], [12.48, 8.83, 3.95], [7.56, 12.16, 6.43], [13.11, 5.26, 4.1], [9.56, 6.41, 3.69], [9.91, 13.46, 11.68], [4.16, 10.58, 12.04], [3.08, 10.76, 6.05], [9.52, 11.83, 2.68], [5.51, 12.23, 3.19], [11.2, 9.67, 0.21], [1.87, 3.58, 12.72], [8.33, 5.54, 10.24], [3.79, 3.43, 9.81], [1.46, 4.46, 2.31], [14.5, 2.95, 9.54], [5.7, 3.97, 13.06], [1.11, 3.78, 6.23], [6.64, 3.26, 2.16], [7.5, 10.96, 10.27], [3.61, 6.69, 12.17], [14.31, 1.5, 3.93], [1.44, 8.61, 3.87], [12.31, 2.31, 7.01], [11.49, 5.81, 8.74], [8.63, 6.95, 0.04], [6.17, 13.72, 11.94], [0.04, 7.86, 7.24], [4.7, 8.91, 8.64], [3.66, 9.74, 0.95], [14.51, 10.85, 1.47]], "Si": [[7.92, 6.97, 2.21], [11.53, 0.26, 7.67], [9.92, 11.56, 0.44], [9.07, 13.9, 6.24], [1.88, 2.53, 10.71], [5.19, 6.09, 13.78], [9.26, 5.79, 8.17], [8.11, 6.0, 5.45], [0.3, 3.74, 4.11], [5.45, 8.39, 1.06], [0.13, 0.68, 9.21], [8.0, 12.3, 12.03], [6.35, 13.45, 4.93], [14.4, 1.85, 6.16], [14.31, 9.96, 8.13], [3.35, 10.71, 8.29], [5.45, 11.9, 10.71], [14.28, 9.07, 5.33], [6.23, 5.44, 2.6], [3.82, 4.45, 11.86], [9.01, 14.09, 2.62], [10.95, 13.27, 13.71], [13.9, 5.36, 1.97], [13.2, 10.59, 14.16], [14.21, 8.81, 2.45], [10.54, 5.68, 10.83]]}}, "density": {"method": "The volume that VASP's r²SCAN+rVV10 gave after the learned potential's quench.", "known_error": "It was about 4% under the measured density in 32 chalcogenide glasses and films.", "g_per_cm3": 3.53}, "thermal_conductivity": {"method": "Calculated by the harmonic theory of Allen and Feldman, in r²SCAN+rVV10 without spin, by our plane-wave PAW DFT code. That relaxed the cell's atoms again at its volume, to 0.003 eV/Å, and found its force constants by perturbation theory, at 300 eV and Γ. They were interpolated to 4×4×4 wavevectors. The long-ranged forces of the Born charges are left out in this cell, where the filled and empty levels at that k-point, which may be a defect's, lie within 0.5 eV, and the levels there are smeared by 0.05 eV. A mode's diffusivity sums its couplings to the others by the heat flux, and we gave that sum's delta function a Gaussian's standard deviation of 0.49 meV, which is four spacings of the lower half of the modes. The modes have Bose–Einstein statistics, and the structure is frozen at every temperature. Anharmonicity, the long free paths of sound waves, any electrons' heat and a film's interfaces are left out.", "known_error": "It usually reads low, and it failed its check on changes. For about 35 chalcogenide glasses and films at room temperature, it gave a median of about 0.75 of the measured value, and 0.6 to 1.15 for eight in ten. Most bulk selenides read about 0.7, as did Ge₂Sb₂Te₅, the best-measured film, while one laboratory's films and two Te-rich glasses mostly read high. It followed the changes among bulk Ge–Ga–Se glasses, but among like tellurides it did worse than assuming none. Other temperatures are unchecked, and many such glasses soften or crystallise below 600 K.", "at_300_k_w_per_m_k": 0.144, "along_x_y_and_z_at_300_k_w_per_m_k": [0.134, 0.115, 0.182], "by_temperature_w_per_m_k": {"100 K": 0.123, "150 K": 0.133, "200 K": 0.139, "250 K": 0.142, "300 K": 0.144, "400 K": 0.146, "500 K": 0.147, "600 K": 0.148}}, "run_times": ["r²SCAN+rVV10 relaxation, perturbation theory and Allen–Feldman sums in our DFT code (96 atoms): 1,265 s on 16 vCPUs (AMD EPYC)."]}